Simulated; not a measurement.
{"formula": "C22H20Br2N4O6S2", "space_group": "P-1", "property": "orbital make-up of the electronic states", "method": {"name": "r²SCAN+rVV10, with Löwdin's projections of the states", "program": "our DFT code", "known_error": "In our tests on 61 crystals, our DFT code and VASP agreed within 0.05 eV on a centre and 1 point on a share nine times in ten, but another choice of orbitals often changes a share by 10 to 60% of itself, and typically moves a centre by 0.1 eV, or by 0.3 for an early metal's d and 0.7 for a metal's p."}, "notes": ["Our DFT code projects the states on free atoms' orbitals, made orthogonal by Löwdin's method, and our own script averages over energy, so counts and shares are approximate.", "A shell's centre is the mean energy of the middle 80% of its filled states, over all its element's atoms, and its marks are the means around their 10% and 90% points. Its count includes its share of the bonds, so a formally empty shell has one too.", "Energies are from the valence-band top, and states are counted down to −12 eV. A shell may have gaps between its marks, so its centre is a mean and needn't be a level. Weight in a distant band can pull a mark far out, and the centre too.", "The shares of the highest filled and the lowest empty state are means over any states that are degenerate with them. Those within 0.3 eV can differ, since a flatter band nearby can outweigh that state.", "The rest of the states lies in shells that aren't named, such as most elements' outer s, or in no orbital, as between the atoms.", "These states are calculated without spin–orbit coupling, which would split Br 4p.", "The remaining notes are on the crystal's structure and ground state.", "In a crystal of molecules, the gap in r²SCAN+rVV10 was typically 35 to 45% narrower than by G₀W₀ in our tests."], "caution": "Some of these results are doubtful; see the notes after them.", "structure": {"cell": {"a": 7.79, "b": 8.273, "c": 10.315, "alpha": 98.63, "beta": 97.07, "gamma": 113.65}, "sites": [["C", "2i", 0.043, 0.4978, 0.441], ["C", "2i", 0.077, 0.6321, 0.3665], ["C", "2i", 0.0948, 0.3589, 0.3957], ["C", "2i", 0.154, 0.6244, 0.2544], ["C", "2i", 0.1701, 0.3543, 0.2823], ["C", "2i", 0.2893, 0.8723, 0.856], ["C", "2i", 0.322, 0.9771, 0.7594], ["C", "2i", 0.3337, 0.725, 0.8462], ["C", "2i", 0.4108, 0.9379, 0.6575], ["C", "2i", 0.4164, 0.6845, 0.7414], ["C", "2i", 0.4595, 0.7933, 0.6487], ["H", "2i", 0.0422, 0.7451, 0.3928], ["H", "2i", 0.0776, 0.2501, 0.4467], ["H", "2i", 0.18, 0.7225, 0.1923], ["H", "2i", 0.2058, 0.2469, 0.2407], ["H", "2i", 0.2888, 0.3004, 0.9634], ["H", "2i", 0.3007, 0.6408, 0.9191], ["H", "2i", 0.4358, 0.0212, 0.5841], ["H", "2i", 0.4446, 0.5658, 0.7324], ["H", "2i", 0.4901, 0.382, 0.8887], ["H", "2i", 0.4738, 0.2367, 0.4323], ["O", "2i", 0.0377, 0.0695, 0.7501], ["O", "2i", 0.2678, 0.478, 0.1036], ["O", "2i", 0.3031, 0.2194, 0.636], ["N", "2i", 0.1993, 0.4858, 0.2121], ["N", "2i", 0.3444, 0.3098, 0.879], ["S", "2i", 0.2399, 0.1485, 0.7499], ["Br", "2i", 0.1774, 0.9201, 0.0015]], "relaxed_in": "r²SCAN+rVV10", "starting_structure": "a measured one from the Crystallography Open Database"}, "values": {"filled_shells": {"C 2p": {"electrons_per_atom": 2.8, "centre_eV": -5.04, "lower_mark_eV": -9.7, "upper_mark_eV": -1.3}, "H 1s": {"electrons_per_atom": 0.6, "centre_eV": -6.42, "lower_mark_eV": -10.2, "upper_mark_eV": -3.6}, "O 2p": {"electrons_per_atom": 4.7, "centre_eV": -3.38, "lower_mark_eV": -7.3, "upper_mark_eV": -1.0}, "N 2p": {"electrons_per_atom": 3.3, "centre_eV": -5.81, "lower_mark_eV": -9.8, "upper_mark_eV": -1.4}, "S 3p": {"electrons_per_atom": 1.6, "centre_eV": -7.68, "lower_mark_eV": -10.9, "upper_mark_eV": -4.7}, "Br 4p": {"electrons_per_atom": 5.0, "centre_eV": -2.52, "lower_mark_eV": -5.8, "upper_mark_eV": -0.8}}, "shares_within_0.3_eV_of_the_valence_band_top_percent": {"O 2p": 48, "C 2p": 37, "N 2p": 12, "Br 4p": 1, "the rest": 1}, "shares_within_0.3_eV_of_the_conduction_band_bottom_percent": {"C 2p": 57, "N 2p": 25, "O 2p": 14, "H 1s": 1, "the rest": 3}, "shares_of_the_highest_filled_state_percent": {"O 2p": 49, "C 2p": 37, "N 2p": 13, "Br 4p": 1, "the rest": 1}, "shares_of_the_lowest_empty_state_percent": {"C 2p": 58, "N 2p": 25, "O 2p": 13, "H 1s": 1, "the rest": 4}}, "ground_state": {"method": "r²SCAN+rVV10", "program": "our DFT code", "energy_above_hull_meV_per_atom": 344, "magnetic_order": "none"}, "notes_on_the_results": {"notes": ["What a shell has below the lowest energy that is counted, as in the 2s bands of N, O and F, is left out, so its count can be short. That limit may run through a band here, so the marks and centres of H 1s and S 3p may depend on it.", "The remaining notes are on the crystal's structure and ground state.", "Its volume ends 6% smaller than in the measured structure from which it began. The calculation leaves out thermal and zero-point expansion."]}, "run_times": {"this_property": ["Our DFT code, r²SCAN+rVV10 single point with density of states (56 atoms, 48 k-points, 384-point k-mesh for the density of states): 1.9 min on 16 vCPUs (AMD EPYC)."]}}